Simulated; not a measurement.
{"formula": "Na5Gd4Si4O16F", "space_group": "I-4", "property": "electronic permittivity and Born charges", "method": {"name": "HSE06 perturbation theory, with the ions held, on the structure from r²SCAN, in its magnetic order", "program": "dft", "known_error": "In our tests of HSE06 on 15 magnetic insulators, beside four in which it gave no value or didn't finish, the electronic permittivity was typically 6% from the measured one, and no crystal's mean error was much over 10%, except in two compounds of Eu, whose values were 20 and 51% too high."}, "notes": ["The indices and the reflectance, at normal incidence, hold well below the gap and above the vibrations, and the polarisability is by Clausius and Mossotti's relation. A single permittivity is a mean over directions, and the single index and the reflectance follow from the mean electronic permittivity. The principal indices are listed lowest first, and the birefringence is their spread.", "Tensors have x along a and y in the plane of a and b, and a Born tensor is that of the atom at its site's listed position, with a row for each direction of the field. An element's sites are numbered in the structure's order.", "The structure's stability wasn't tested in HSE06.", "The remaining notes are on the crystal's structure and ground state.", "The gap in r²SCAN is typically 20 to 30% too narrow, by our tests.", "r²SCAN can choose the wrong magnetic order, or give one to a crystal that really has none."], "caution": "The crystal's structure or ground state is in some doubt; see the notes after the results.", "values": {"electronic_permittivity": 2.92, "refractive_index": 1.71, "principal_refractive_indices": [1.707, 1.707, 1.717], "birefringence": 0.01, "reflectance_below_the_gap": 0.069, "electronic_polarisability_Å3_per_formula_unit": 34.7, "electronic_permittivity_tensor": [[2.91, 0, 0], [0, 2.91, 0], [0, 0, 2.95]], "born_charges_e": [{"site": "Na1", "mean": 1.14, "tensor": [[1.14, 0.02, 0], [-0.02, 1.14, 0], [0, 0, 1.15]]}, {"site": "Na2", "mean": 1.15, "tensor": [[1.18, 0.05, -0.01], [0.07, 1.19, 0.01], [-0.01, 0.01, 1.08]]}, {"site": "Gd", "mean": 3.76, "tensor": [[4.13, -0.18, -0.18], [-0.17, 3.51, 0], [-0.06, -0.05, 3.63]]}, {"site": "Si", "mean": 2.95, "tensor": [[2.78, 0.45, -0.02], [0.4, 2.66, 0.08], [-0.1, 0, 3.41]]}, {"site": "O1", "mean": -2.03, "tensor": [[-2.33, -0.04, -0.56], [-0.06, -1.34, -0.43], [-0.52, -0.42, -2.44]]}, {"site": "O2", "mean": -2.01, "tensor": [[-2.19, -0.14, 0.38], [-0.09, -1.38, 0.43], [0.4, 0.47, -2.47]]}, {"site": "O3", "mean": -1.8, "tensor": [[-1.92, -0.17, -0.01], [-0.15, -2.11, -0.09], [0.01, -0.11, -1.36]]}, {"site": "O4", "mean": -1.94, "tensor": [[-1.87, 0.27, 0.34], [0.22, -2.05, 0.02], [0.37, -0.01, -1.91]]}, {"site": "F", "mean": -1.42, "tensor": [[-1.67, -0.05, 0], [0.05, -1.67, 0], [0, 0, -0.9]]}]}, "structure": {"cell": {"a": 11.689, "c": 5.439}, "sites": [["Na", "2a", 0, 0, 0], ["Na", "8g", 0.0889, 0.3943, 0.4875], ["Gd", "8g", 0.1159, 0.8169, 0.4768], ["Si", "8g", 0.1031, 0.2474, 0.9893], ["O", "8g", 0.0345, 0.2101, 0.7413], ["O", "8g", 0.0482, 0.1851, 0.2287], ["O", "8g", 0.1079, 0.386, 0.0217], ["O", "8g", 0.2032, 0.7658, 0.062], ["F", "2b", 0, 0, 0.5]], "relaxed_in": "r²SCAN", "starting_structure": "a calculated one from the Materials Project"}, "ground_state": {"method": "r²SCAN", "program": "dft", "energy_above_hull_meV_per_atom": 0, "magnetic_order": "antiferromagnetic", "kind_of_order_is_decided_in_this_method": false}, "notes_on_the_results": {"notes": ["The remaining notes are on the crystal's structure and ground state.", "The magnetic order is undecided, since the lowest states are too close to rank with confidence."]}, "run_times": {"this_property": ["HSE06 single point (30 atoms, 3×3×3 k-mesh, spin-polarised): 91 s on 16 vCPUs (AMD EPYC).", "HSE06 DFPT permittivity and Born charges with their ground state (30 atoms, 3×3×3 k-mesh, further k-points of its own for the field's response, spin-polarised): 12 min on 32 vCPUs (AMD EPYC).", "Together these used 6.8 vCPU-hours."]}}